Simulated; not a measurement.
{"formula": "ScCu", "space_group": "Pm-3m", "property": "relaxed structure and ground state", "method": {"name": "r²SCAN", "program": "dft", "in_general": "The crystal is relaxed with density functional theory in a plane-wave PAW code, using r²SCAN, a meta-GGA functional, with spin. DFT starts from a learned potential's guess (PET-MAD or PET-OMat) where that lies near the starting structure, and from the starting structure too where the guess goes far. A few collinear magnetic orders are tried wherever a moment survives, and the relaxation keeps the starting symmetry unless such an order lowers it. All this is at 0 K, for perfectly ordered crystals, without zero-point energy, spin–orbit coupling, a Hubbard U or long-range dispersion forces."}, "values": {"volume_Å3_per_atom": 16.95, "density_g_per_cm3": 5.32, "formation_energy_eV_per_atom": -0.27, "cohesive_energy_eV_per_atom": 4.23, "band_gap_eV": 0.0, "magnetic_order": "none"}, "structure": {"cell": {"a": 3.236}, "sites": [["Sc", "1a", 0, 0, 0], ["Cu", "1b", 0.5, 0.5, 0.5]], "relaxed_in": "r²SCAN", "starting_structure": "a measured one from the Crystallography Open Database", "before_relaxation": {"space_group": "Pm-3m", "cell": {"a": 3.256}, "sites": [["Sc", "1a", 0, 0, 0], ["Cu", "1b", 0.5, 0.5, 0.5]]}}, "measured": ["Measured at an unlisted temperature: a = 3.256 Å (Transactions of the Metallurgical Society of AIME 224, 1082, 1962; COD 1523972). The relaxed volume is 1.8% smaller."], "notes_on_the_results": {"notes": ["Relaxed ScCu: space group Pm-3m, 2 atoms in the primitive cell, 16.95 Å³ per atom, 5.32 g/cm³", "Neighbours: Sc has 8 Cu at 2.80 Å and 6 Sc at 3.24 Å. Cu has 8 Sc at 2.80 Å and 6 Cu at 3.24 Å.", "Formation energy: −0.270 eV per atom, from hcp Sc (space group P6_3/mmc, ferromagnetic in r²SCAN, unlike the real metal; the moments lower it by about 40 meV per atom) and fcc Cu (space group Fm-3m).", "Cohesive energy: 4.23 eV per atom, from free atoms. The elements' own are Sc 4.03, Cu 3.89. The calculated values leave out spin–orbit coupling.", "Magnetism: no moments. No lower state came from starting with parallel or opposed spins.", "Band gap (r²SCAN): none, so it is a metal. The density of states at the Fermi level, averaged over about 0.1 eV, is 0.62 per eV per atom."]}, "run_times": {"this_calculation": ["r²SCAN single point, 9 runs: from 3 s (2 atoms, 1,458 k-points, light settings) to 7 s (4 atoms, 1,024 k-points, spin-polarised, light settings) on 4 vCPUs, summing to 45 s.", "r²SCAN relaxation (2 atoms, 2,916 k-points, 5 steps): 4 s on 4 vCPUs (Intel Xeon 6975P-C).", "r²SCAN relaxation (2 atoms, 6,912 k-points, 4 steps): 3 s on one H100 GPU.", "r²SCAN single point with band energies (2 atoms, 1,372 k-points, bands at 204 k-points): 4 s on 4 vCPUs (Intel Xeon 6975P-C).", "Together these used 3.5 vCPU-minutes and 3 s of an H100."]}}